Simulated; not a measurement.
{"reaction": "[Au(H₂O)₄]³⁺ + SO₄²⁻ ⇌ [Au(SO₄)(H₂O)₃]⁺ + H₂O", "what": "Binding of SO₄²⁻, to give Au(III) with 1 × sulfate, at a net charge of +1", "ligand": {"name": "sulfate", "as_a_neutral_molecule": "H₂SO₄", "SMILES_without_its_movable_protons,_and_with_its_donors_numbered": "[O-:1]S([O-:2])(=[O:3])=[O:4]"}, "about": "An equilibrium in water at 25 °C and infinite dilution, of the sort that decides what wet etches, cleans and polishes dissolve and keep in solution. A complex here has one central atom, and is given in its lowest form found, with whatever number of bound waters that has. Ions and ligands are crossed to fill series, so many of these species would really precipitate, polymerise or react further, or form too slowly to be seen, and none of that is considered.", "series": ["Binding of SO₄²⁻, to give M(III) with 1 × sulfate, at a net charge of +1", "Binding of L, with a charge of −2, to give Au(III) with 1 × L, at a net charge of +1", "Binding of SO₄²⁻, to give Au(III) with n × sulfate, at a net charge of +3 − 2n"], "method": {"solvent": "There are two models of the water, both inside a continuum. The fuller one gives each solute 12 explicit outer waters, beyond any that are bound to its centre. The other has no outer waters. The continuum has no hydrogen bonds, and hydrates small or highly charged ions too weakly, so without outer waters a reaction that neutralises charge is often too favourable by many powers of ten.", "structures": "The learned potential OrbMol-v2, with a cheap continuum and corrections from DFT, searched the number of bound waters, the donors, the protons' places, the shape and the conformation. The lowest forms were then relaxed in B3LYP-D4 by PySCF, in C-PCM water with SMD's radii, with def2-SVP on H to F, def2-TZVP on heavier atoms (less the main groups' f functions), and diffuse functions on N, chalcogens and halogens. They were ranked by their free energy in ωB97M-V, the main method, less 8 kJ/mol for each bound water, which is our estimate of its gain from outer waters. The lowest was given outer waters, as were any close second and any likely form with one or two more bound waters, which may last only among outer ones. The lowest of those was then taken, by that method and the potential's vibrations, or by DFT's own where those were in doubt. It's used in every method. The model with no outer waters uses the form from which that cluster was begun, which needn't be its own lowest. Except under its clusters, a species is described below as it is with no outer waters.", "outer_waters": "The learned potential searched about 250 arrangements of the outer waters on that form, and B3LYP-D4 relaxed the whole of the likeliest cluster in which the solute keeps its protons and ligands. Its vibrations are from one-sided differences of DFT's forces, less the potential's estimate of their anharmonic error. A solute X has the chemical potential of X(H₂O)₁₂, less that of (H₂O)₁₂ at a twelfth of the liquid's concentration. One minimum so stands for the liquid's many arrangements. Bound waters may come off as it relaxes, which leaves more than 12 outer ones, and those further ones are subtracted at water's own chemical potential. The solute's conformation isn't searched again among the waters, so it may keep an inner hydrogen bond that they would really open. A free ligand, or an ion with only water's ligands, usually has the mean of two or three independent searches. Any CCSD(T) value with outer waters is ωB97M-V's, plus what CCSD(T) changes in the reaction without them, in which each proton is for this counted as H₃O⁺ less H₂O. There is none if a species has another form among the waters.", "free_energies": "All methods share the terms for nuclear motion: a rigid rotor with B3LYP-D4's unscaled harmonic vibrations, from differences of its forces, with Grimme's free-rotor entropy for modes under about 100 cm⁻¹. Small imaginary wavenumbers, which waters' nearly free turns often give, count as real. The terms include the spin's multiplicity and the symmetry number, which for a complex and its clusters is that of its donors on the nearest ideal polyhedron, halved if it's chiral and its ligand isn't. A linear complex has the whole molecule's, if that is larger. Other forms, conformers and orbital degeneracy aren't counted. Solutes are at 1 mol/L, and water is the pure liquid.", "energies": "Final energies are single points by PySCF, in the def2-TZVPD basis with density fitting, in SMD's continuum of water at 25 °C, with SMD18's radii for Br and I and at least 2 Å for each metal. Elements past Kr have def2's scalar-relativistic core potentials, and there is no other relativity, no spin–orbit coupling and no counterpoise correction. The second continuum is C-PCM, with 1.2 times the van der Waals radii (1.32 Å for H, and at least 2.4 Å for metals) and no surface tensions. The values in a vacuum are on the same structures. There most ions with two or more negative charges don't bind their last electrons, which only the basis holds in. CCSD(T) is a composite estimate of its basis limit in a vacuum, with ωB97M-V's solvation energy added: Hartree–Fock in quadruple zeta, MP2's correlation extrapolated from triple and quadruple zeta (both by PySCF), and Psi4's DLPNO-CCSD(T) less its local MP2 in triple zeta, with its normal cut-offs, but for a tight one on pairs and looser ones on triples. The bases are jun-cc-pV(n+d)Z for H, B to F and Al to Cl, cc-pwCVnZ for the d block, and aug-cc-pwCVnZ less its highest diffuse shell for the heavier p block, with core potentials from Cu on. The d block's outer cores and the heavier p block's d shells are correlated, and other cores are frozen. On 14 small reactions of ours, the local approximation was 0.014 eV (0.6% of their mean size) from canonical CCSD(T) on average, and at most 0.04 eV (3%), and bound every complex a little too weakly.", "water": "With outer waters, a water molecule's chemical potential is the step from (H₂O)₁₂ to (H₂O)₁₃, by the means of about 16 searches of each. Without them, it's that of one molecule in the continuum, at 55.34 mol/L.", "properties": "Charges, spins and Wiberg's bond orders are of ωB97M-V's orbitals in SMD, in intrinsic atomic orbitals that are built on the free atoms' Hartree–Fock orbitals. The frontier levels are that calculation's too, where the lowest empty one is often a diffuse state, and the dipole is about the centre of mass.", "tests": "Of 464 species that were searched again with twice the starts, 13 came out over 14 kJ/mol lower with outer waters, which is 2.5 powers of ten in a constant, and 13 as much higher. The largest fall was 25 kJ/mol. Of 925 searches of outer waters on ions that had several, 1 ended over 25 kJ/mol above their middle one, or the lower of two. Such a stray is left out, but wouldn't be noticed in a complex with a ligand, which nearly always has only one. In 189 reactions with no outer waters, ωB97M-V/def2-QZVPPD was 2.9 kJ/mol from the main method on average (4.2% of their free energies' mean size). In 189 reactions with no outer waters, ωB97M-V by Psi4 was 0.9 kJ/mol from the main method on average (1.3% of their free energies' mean size).", "runs": "The runs below include those on rival forms, whose warnings needn't apply to the forms that are used."}, "results": [{"model": "with 12 outer waters", "equation": "[Au(H₂O)₄]³⁺ + SO₄²⁻ ⇌ [Au(SO₄)(H₂O)₃]⁺ + H₂O", "known_error": "Against 553 binding constants that were measured, or follow from measured constants, ωB97M-V's values with 12 outer waters were 2.5 powers of ten off on average (50% of their mean size), with a mean error of +1.8. The other methods' average misses were: PBE0-D3(BJ) 3.3, r²SCAN-D4 2.9, CCSD(T) 2.5 (on 131). Between like-charged cases that differ only in the ion or the ligand, the 2741 changes were off by 67% of their measured mean size, and 92% of the 1754 of a power of ten or more had the right sign. Within one oxidation state, the 2708 changes were off by 67% of their measured mean size, and 92% of the 1736 of a power of ten or more had the right sign. The check of ωB97M-V, whose marks were 2 powers of ten, 50% and 85%, was missed. For the 270 with a ligand that we class, like this one, as binding by one donor, the mean error was +0.3, with a standard deviation of 1.9. For the 22 with this case's charges, the mean error was +1.6, with a standard deviation of 1.7. For the 24 with this ligand, the mean error was +0.9, with a standard deviation of 1.7. Too few have this ion to give an error for those.", "scatter": "Independent searches of one solute's outer waters scatter by about 6 kJ/mol, which here is a standard deviation of about 1.3 in the value.", "log₁₀ K of binding": {"ωB97M-V": 8.0, "PBE0-D3(BJ)": 10.0, "r²SCAN-D4": 9.7}, "agreement": "The 3 methods agree in sign, and span 2.0, or 25% of ωB97M-V's value. They share the structures and the model of the water, whose errors aren't in that spread."}, {"model": "with no outer waters", "equation": "[Au(H₂O)₄]³⁺ + SO₄²⁻ ⇌ [Au(HSO₄)(OH)(H₂O)₂]⁺ + H₂O", "known_error": "Against 553 binding constants that were measured, or follow from measured constants, ωB97M-V's values with no outer waters were 9.3 powers of ten off on average (185% of their mean size), with a mean error of +9.3. The other methods' average misses were: PBE0-D3(BJ) 10.0, r²SCAN-D4 10.1, LC-ωPBE-D3(BJ) 10.4, CCSD(T) 9.1 (on 188). Between like-charged cases that differ only in the ion or the ligand, the 2741 changes were off by 121% of their measured mean size, and 93% of the 1754 of a power of ten or more had the right sign. Within one oxidation state, the 2708 changes were off by 120% of their measured mean size, and 93% of the 1736 of a power of ten or more had the right sign. The check of ωB97M-V, whose marks were 2 powers of ten, 50% and 85%, was missed. For the 270 with a ligand that we class, like this one, as binding by one donor, the mean error was +6.9, with a standard deviation of 5.1. For the 22 with this case's charges, the mean error was +14.4, with a standard deviation of 6.3. For the 24 with this ligand, the mean error was +8.6, with a standard deviation of 3.5. Too few have this ion to give an error for those.", "log₁₀ K of binding": {"ωB97M-V": 28.9, "PBE0-D3(BJ)": 31.2, "r²SCAN-D4": 32.9, "LC-ωPBE-D3(BJ)": 28.5, "CCSD(T)": 33.5}, "agreement": "The 5 methods agree in sign, and span 5.0, or 17% of ωB97M-V's value. They share the structures and the model of the water, whose errors aren't in that spread.", "in_another_continuum": {"ωB97M-V in C-PCM": 50.5}}], "free_energy's_parts_kJ_per_mol": {"ωB97M-V energy in a vacuum": -2808.4, "ωB97M-V SMD solvation": 2642.2, "B3LYP-D4 nuclear motion, with spin and symmetry": 1.0, "total with no outer waters": -165.2, "ωB97M-V change to the model with outer waters": 119.3, "total with 12 outer waters": -45.9}, "species": [{"species": "[Au(H₂O)₄]³⁺", "spin": "singlet", "spins_tried": ["singlet"], "coordination_number": 4, "shape": "square planar", "bonds_to_the_centre": [{"donor": "H₂O", "B3LYP-D4_lengths_Å": [2.005, 2.006, 2.009, 2.01], "ωB97M-V_bond_orders": [0.42, 0.42, 0.41, 0.41]}], "ωB97M-V_charges_e": {"Au": 1.64, "H₂O, on average": 0.34}, "most_positive_proton": {"on": "O", "ωB97M-V_charge_e": 0.486, "B3LYP-D4_bond_length_Å": 0.983}, "ωB97M-V_levels_eV": {"highest filled": -14.018, "lowest empty": -3.319}, "ωB97M-V_dipole_D": 3.9, "ωB97M-V_SMD_solvation_energy_kJ_per_mol": -2178.4, "CCSD_T1_diagnostic": 0.0157, "B3LYP-D4_zero_point_energy_kJ_per_mol": 276.8, "B3LYP-D4_symmetric_stretch_of_the_bonds_to_the_centre_cm⁻¹": 516, "symmetry_number": 8, "searched": {"relaxations by the learned potential": 264, "constitutions ranked by DFT": 4, "forms that DFT began to relax": 7}, "its_clusters_with_outer_waters": [{"hydrogen_bonds_given_to_the_outer_waters": 8, "hydrogen_bonds_taken_from_them": 1, "ωB97M-V_charge_on_them_e": 1.13, "B3LYP-D4_bonds_to_the_centre_Å": {"H₂O": [1.992, 2.002, 2.002, 2.007]}, "ωB97M-V_chemical_potential_less_that_with_no_outer_waters_kJ_per_mol": -177.4}, {"hydrogen_bonds_given_to_the_outer_waters": 8, "hydrogen_bonds_taken_from_them": 0, "ωB97M-V_charge_on_them_e": 1.13, "B3LYP-D4_bonds_to_the_centre_Å": {"H₂O": [1.994, 1.999, 1.999, 2.001]}, "ωB97M-V_chemical_potential_less_that_with_no_outer_waters_kJ_per_mol": -181.1}, {"hydrogen_bonds_given_to_the_outer_waters": 8, "hydrogen_bonds_taken_from_them": 1, "ωB97M-V_charge_on_them_e": 1.11, "B3LYP-D4_bonds_to_the_centre_Å": {"H₂O": [1.993, 2.0, 2.009, 2.01]}, "ωB97M-V_chemical_potential_less_that_with_no_outer_waters_kJ_per_mol": -176.1}]}, {"species": "SO₄²⁻", "spin": "singlet", "ωB97M-V_most_negative_donor's_charge_e": -1.14, "ωB97M-V_levels_eV": {"highest filled": -9.054, "lowest empty": 1.174}, "ωB97M-V_dipole_D": 0.01, "ωB97M-V_SMD_solvation_energy_kJ_per_mol": -984.4, "CCSD_T1_diagnostic": 0.0166, "B3LYP-D4_zero_point_energy_kJ_per_mol": 39.5, "symmetry_number": 12, "searched": {"relaxations by the learned potential": 176, "constitutions ranked by DFT": 1, "forms that DFT began to relax": 1}, "its_clusters_with_outer_waters": [{"hydrogen_bonds_given_to_the_outer_waters": 0, "hydrogen_bonds_taken_from_them": 10, "ωB97M-V_charge_on_them_e": -0.57, "ωB97M-V_chemical_potential_less_that_with_no_outer_waters_kJ_per_mol": -30.4}, {"hydrogen_bonds_given_to_the_outer_waters": 0, "hydrogen_bonds_taken_from_them": 9, "ωB97M-V_charge_on_them_e": -0.55, "ωB97M-V_chemical_potential_less_that_with_no_outer_waters_kJ_per_mol": -24.2}, {"hydrogen_bonds_given_to_the_outer_waters": 0, "hydrogen_bonds_taken_from_them": 10, "ωB97M-V_charge_on_them_e": -0.57, "ωB97M-V_chemical_potential_less_that_with_no_outer_waters_kJ_per_mol": -30.1}]}, {"species": "[Au(HSO₄)(OH)(H₂O)₂]⁺", "spin": "singlet", "spins_tried": ["singlet"], "coordination_number": 4, "shape": "square planar", "opposite_each_other": ["H₂O and OH", "H₂O and sulfuryl O of HSO₄"], "bonds_to_the_centre": [{"donor": "sulfuryl O of HSO₄", "B3LYP-D4_lengths_Å": [1.993], "ωB97M-V_bond_orders": [0.46]}, {"donor": "OH", "B3LYP-D4_lengths_Å": [1.96], "ωB97M-V_bond_orders": [0.58]}, {"donor": "H₂O", "B3LYP-D4_lengths_Å": [2.039, 2.064], "ωB97M-V_bond_orders": [0.34, 0.29]}], "ωB97M-V_charges_e": {"Au": 1.53, "HSO₄": -0.7, "H₂O, on average": 0.26, "OH": -0.36}, "the_ligands'_movable_protons_are_on": {"sulfuryl O": 1}, "most_positive_proton": {"on": "O", "ωB97M-V_charge_e": 0.473, "B3LYP-D4_bond_length_Å": 0.98}, "ωB97M-V_levels_eV": {"highest filled": -11.469, "lowest empty": -2.203}, "ωB97M-V_dipole_D": 22.73, "ωB97M-V_SMD_solvation_energy_kJ_per_mol": -489.7, "CCSD_T1_diagnostic": 0.0186, "B3LYP-D4_zero_point_energy_kJ_per_mol": 248.7, "symmetry_number": 1, "searched": {"relaxations by the learned potential": 220, "constitutions ranked by DFT": 11, "forms that DFT began to relax": 9}, "other_forms": [{"form": "[Au(SO₄)(H₂O)₂]⁺", "spin": "singlet", "shape": "square planar", "donors": {"sulfuryl O of SO₄": 2, "H₂O": 2}, "free_energy_above_it_with_no_outer_waters_kJ_per_mol": {"ωB97M-V": 8.9, "PBE0-D3(BJ)": 9.6, "r²SCAN-D4": 11.1, "LC-ωPBE-D3(BJ)": 9.6}}], "B3LYP-D4_harmonic_wavenumbers_cm⁻¹": "46 73 128 141 157 164 188 197 214 279 299 360 408 457 473 486 540 559 593 648 701 737 836 850 852 900 931 1059 1158 1309 1384 1590 1609 2818 3638 3656 3705 3712 3727", "B3LYP-D4_atoms_Å": "Au 0.000 0.000 0.000; O -1.435 -0.073 -1.380; S -1.595 1.093 -2.405; O -1.582 2.352 -1.712; O -0.320 0.976 -3.300; O -2.721 0.765 -3.224; O -1.436 -0.429 1.419; O 1.310 0.568 -1.342; O 1.422 0.020 1.462; H 0.493 0.870 -2.691; H -1.086 -0.913 2.194; H -2.174 -0.966 1.065; H 1.928 -0.176 -1.475; H 2.207 0.538 1.187; H 1.746 -0.879 1.676", "its_clusters_with_outer_waters": [{"its_form_in_this_cluster": {"form": "[Au(SO₄)(H₂O)₃]⁺", "spin": "singlet", "shape": "square planar", "donors": {"sulfuryl O of SO₄": 1, "H₂O": 3}}, "hydrogen_bonds_given_to_the_outer_waters": 5, "hydrogen_bonds_taken_from_them": 1, "ωB97M-V_charge_on_them_e": 0.7, "B3LYP-D4_bonds_to_the_centre_Å": {"sulfuryl O of SO₄": [2.0], "H₂O": [1.99, 2.008, 2.016]}, "ωB97M-V_chemical_potential_less_that_with_no_outer_waters_kJ_per_mol": -96.2}], "the_first_cluster's_B3LYP-D4_atoms_Å": "Au 0.000 0.000 0.000; O -1.422 -0.621 -1.261; S -2.033 0.417 -2.294; O -2.607 1.519 -1.520; O -0.906 0.872 -3.131; O -3.014 -0.363 -3.023; O -1.140 -0.682 1.482; O 1.141 0.563 -1.564; O 1.379 0.578 1.341; H 0.504 0.799 -2.306; H -0.764 -0.469 2.412; H -2.134 -0.265 1.465; H 1.794 1.342 -1.408; H 1.192 1.579 1.492; H 2.363 0.496 1.002; O -1.405 3.411 0.075; H -1.576 4.276 -0.327; H -1.769 2.743 -0.552; O -0.345 -0.220 3.883; H -0.136 0.735 4.041; H -1.078 -0.428 4.483; O -2.631 2.727 2.464; H -1.897 2.560 3.077; H -2.199 3.055 1.641; O -3.409 0.296 1.553; H -3.221 1.197 1.928; H -3.924 -0.194 2.241; O 2.955 2.336 -1.322; H 3.242 2.717 -2.165; H 3.005 3.057 -0.641; O 0.798 3.054 1.632; H 1.586 3.559 1.314; H 0.054 3.225 1.005; O 3.799 0.491 0.616; H 4.188 1.113 1.281; H 3.767 1.014 -0.212; O 3.164 4.025 0.778; H 3.462 4.946 0.759; H 3.752 3.544 1.416; O 0.403 2.380 4.198; H -0.052 3.026 4.759; H 0.475 2.783 3.297; O 4.524 2.377 2.457; H 5.438 2.533 2.740; H 4.008 2.173 3.284; O -4.830 -1.153 3.390; H -4.269 -1.803 3.844; H -5.205 -0.616 4.106; O 3.066 1.786 4.658; H 3.091 0.831 4.826; H 2.109 1.999 4.545"}], "run_times": ["a search by a learned potential (OrbMol-v2, with a cheap continuum), with single points by B3LYP-D4 in C-PCM water in PySCF, 3 runs (3 to 13 atoms): 18 to 87 s each on 8 vCPUs (AMD EPYC, Intel Xeon).", "relaxation of the likeliest forms by B3LYP-D4 in C-PCM water, in PySCF, 3 runs (3 to 13 atoms): 17 to 356 s each on 4 vCPUs (AMD EPYC).", "a search by a learned potential (OrbMol-v2, with a cheap continuum), with single points and forces by B3LYP-D4 in C-PCM water in PySCF (16 atoms): 75 s on 8 vCPUs (Intel Xeon).", "relaxation of the likeliest forms by B3LYP-D4 in C-PCM water, in PySCF, 2 runs (15 to 16 atoms): 182 to 816 s each on 8 vCPUs (AMD EPYC, Intel Xeon).", "vibrations by B3LYP-D4 in C-PCM water, in PySCF, 3 runs (3 to 13 atoms): 5 to 308 s each on 4 vCPUs (AMD EPYC).", "def2-TZVPD single points in PySCF, in four functionals in SMD water, and in ωB97M-V also in C-PCM and a vacuum, 9 runs (3 to 15 atoms): 11 to 478 s each on 4 vCPUs (AMD EPYC).", "a search of outer waters by a learned potential (OrbMol-v2, with a cheap continuum), 7 runs (41 to 51 atoms): 633 to 1,116 s each on 32 vCPUs (AMD EPYC, Intel Xeon).", "relaxation with outer waters by B3LYP-D4 in C-PCM water, in PySCF, 7 runs (41 to 51 atoms): 546 to 1,161 s each on 16 vCPUs (AMD EPYC, Intel Xeon).", "vibrations with outer waters by B3LYP-D4 in C-PCM water, in PySCF, 11 runs (41 to 51 atoms): 932 to 1,993 s each on 32 vCPUs (AMD EPYC, Intel Xeon).", "def2-TZVPD single points in PySCF, in three functionals in SMD water, 7 runs (41 to 51 atoms): 486 to 1,611 s each on 16 vCPUs (AMD EPYC).", "a search by a learned potential (OrbMol-v2, with a cheap continuum), with single points and forces by B3LYP-D4 in C-PCM water in PySCF (18 atoms): 168 s on 16 vCPUs (AMD EPYC).", "vibrations by B3LYP-D4 in C-PCM water, in PySCF, 2 runs (12 to 15 atoms): 209 to 221 s each on 16 vCPUs (AMD EPYC, Intel Xeon)."]}